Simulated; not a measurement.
{"formula": "Sr7GeN6", "space_group": "Pbcn", "property": "surface energy and band edges", "of": {"face": "(1 0 1)", "termination": "Sr, with Sr at 0.37 Å and SrN at 0.58 Å beneath it as cut"}, "method": {"name": "r²SCAN on a slab, with HSE06 for the band edges that are marked so", "program": "dft", "known_error": "In our tests on ten faces, ionisation energies were on average 0.4 eV off in HSE06 and 0.8 in r²SCAN, and up to 1.1 and 1.7 too low (MgO), and seven faces' affinities 0.3 and 0.4 eV off on average, and up to 0.9 and 1.2; the surface energy is untested."}, "notes": ["The band edges are the crystal's own, and leave out the face's states in the gap.", "The cut breaks 18.6 Sr–N (2.48 to 3.17 Å) bonds per nm², for the two new faces together.", "The slab is bare and stoichiometric. A learned potential (PET-OMat) chose its cut and starting positions, from which r²SCAN relaxed it, with its middle held. A reconstruction may have been missed.", "The remaining notes are on the crystal's structure and ground state.", "The gap in r²SCAN is typically 20 to 30% too narrow, by our tests."], "caution": "Some of these results are doubtful; see the notes after them.", "values": {"surface_energy_J_per_m2": 0.95, "ionisation_energy_eV": 2.3, "electron_affinity_eV": 0.67, "ionisation_energy_hse06_eV": 2.55, "electron_affinity_hse06_eV": 0.4, "gap_at_face_eV": 0.7, "filled_surface_states_above_valence_top_eV": 0.15, "empty_surface_states_below_conduction_bottom_eV": 0.78, "tensile_surface_stress_averaged_over_directions_N_per_m": 1.1, "outer_atoms_move_out_from_slab_middle_A": {"Sr": -0.25}}, "structure": {"cell": {"a": 11.555, "b": 6.565, "c": 13.832}, "sites": [["Sr", "4c", 0, 0.0624, 0.25], ["Sr", "8d", 0.0383, 0.2367, 0.5211], ["Sr", "8d", 0.205, 0.3914, 0.1228], ["Sr", "8d", 0.2253, 0.3555, 0.8741], ["Ge", "4c", 0, 0.5725, 0.25], ["N", "8d", 0.0448, 0.4043, 0.3559], ["N", "8d", 0.1264, 0.2572, 0.7091], ["N", "8d", 0.1661, 0.0945, 0.9975]], "relaxed_in": "r²SCAN", "starting_structure": "a measured one from the Crystallography Open Database", "slab": {"atoms": 168, "thickness_A": 26.6, "surface_cell": {"a": 6.57, "b": 18.02, "gamma": 90.0}}}, "ground_state": {"method": "r²SCAN", "program": "dft", "energy_above_hull_meV_per_atom": 0, "magnetic_order": "none"}, "notes_on_the_results": {"notes": ["Relaxing moves Sr atoms by up to 2.0 Å, so the values are of a face that has rearranged, and may no longer end as it was cut.", "The lowest of the face's empty states lies only 1.45 eV under the vacuum level, and so may reach well outside the face."]}, "run_times": {"this_property": ["The learned potential PET-OMat, first guess at the structure, which DFT may not use (56 atoms): 8 s on 4 vCPUs (Intel Xeon).", "The learned potential PET-OMat, screening and relaxations of candidate slabs, 5 runs: from 2.7 min (at most 128 atoms, 1 face) to 11 min (at most 128 atoms, 9 faces) on 16 vCPUs (AMD EPYC), summing to 28 min.", "r²SCAN relaxation in a fixed cell (56 atoms, 6 k-points, cell with vacuum, 6 steps): 82 s on 4 vCPUs (AMD EPYC).", "r²SCAN relaxation in a fixed cell, 10 runs (cell with vacuum): from 48 s (112 atoms, 3 k-points, 7 steps) to 11 min (280 atoms, 4 k-points, 7 steps) on 16 vCPUs, summing to 39 min.", "r²SCAN relaxation in a fixed cell (168 atoms, 2 k-points, cell with vacuum, 11 steps): 11 s on one H100 GPU.", "r²SCAN single point, 4 runs (56 atoms): from 57 s (40 k-points) to 99 s (15 k-points, cell with vacuum) on 4 vCPUs, summing to 5.3 min.", "r²SCAN single point, 19 runs: from 19 s (56 atoms, 6 k-points, cell with vacuum) to 11 min (280 atoms, 6 k-points, cell with vacuum) on 16 vCPUs, summing to 54 min.", "r²SCAN single point, 2 runs: 7 s (168 atoms, 6 k-points, cell with vacuum) and 9 s (56 atoms, 225 k-points) on one H100 GPU.", "r²SCAN single point with band energies, 5 runs (cell with vacuum): from 4.1 min (112 atoms, 15 k-points, bands at 14 k-points) to 14 min (280 atoms, 6 k-points, bands at 10 k-points) on 16 vCPUs (AMD EPYC), summing to 37 min.", "r²SCAN single point with band energies (56 atoms, 8 k-points, bands at 1 k-point): 38 s on 4 vCPUs (AMD EPYC).", "HSE06 single point with band energies (56 atoms, 6 k-points, bands at 1 k-point): 34 s on 32 vCPUs (AMD EPYC).", "HSE06 single point, 4 runs (cell with vacuum): from 2.6 min (56 atoms, 6 k-points) to 13 min (168 atoms, 2 k-points) on 16 vCPUs (AMD EPYC), summing to 23 min.", "Together these used 49 vCPU-hours and 27 s of an H100.", "These runs were for 8 cuts of its faces together."]}}